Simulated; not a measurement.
{"formula": "Na2MnGe2Se6", "space_group": "I4/mcm", "property": "lattice thermal conductivity", "of": {"temperature_K": 600}, "method": {"name": "the phonons' Boltzmann equation with three-phonon, four-phonon and isotope scattering but none by spins, and wave-like tunnelling between branches, on forces from r²SCAN+rVV10", "program": "The DFT code, phono3py 4.13 and FourPhonon 1.3, with our own scripts for the force constants", "known_error": "In our tests near 300 K, some in PBEsol, crystals that were too anharmonic for this method or had imaginary modes came out at 0.3 to 4 times the measured value."}, "notes": ["The forces are those of the antiferromagnetic state that was calculated, at 0 K. Heat that the spins carry is left out, and so is their scattering of phonons. That scattering would lower the lattice's part, above all where the spins are disordered. In our test at 300 K, MnF₂, MnO and MnTe, and NiO and Fe₂O₃ with a U, came out at 0.7 to 1.4 times their measured conductivities, but Cr₂O₃ at 3.4 times.", "An element's sites are numbered in the order in which the structure lists them.", "Wavevectors q are in the reciprocal axes of the conventional cell.", "The remaining notes are on the crystal's structure and ground state.", "Without a U, the gap in r²SCAN+rVV10 of a compound with moments on an open d shell can be several times too narrow.", "r²SCAN+rVV10 can choose the wrong magnetic order, or give one to a crystal that really has none."], "caution": "Some of these results are doubtful; see the notes after them.", "values": {"conductivity_W_per_m_K": null}, "structure": {"cell": {"a": 7.745, "c": 18.98}, "sites": [["Na", "8f", 0, 0, 0.1116], ["Mn", "4b", 0, 0.5, 0.25], ["Ge", "8g", 0, 0.5, 0.0848], ["Se", "8h", 0.1639, 0.6639, 0], ["Se", "16l", 0.1712, 0.6712, 0.3411]], "relaxed_in": "r²SCAN+rVV10", "starting_structure": "a measured one from the Crystallography Open Database"}, "ground_state": {"method": "r²SCAN+rVV10", "program": "dft", "energy_above_hull_meV_per_atom": 6, "magnetic_order": "antiferromagnetic"}, "notes_on_the_results": {"notes": ["The conductivity isn't settled, since at 600 K the calculated widths of its phonons are on average 12.6% of their frequencies, and we trust this perturbation theory only up to 8%. Without four-phonon scattering, whose calculated rates are unsure once they are so high, the mean width would be 5.9%. The fitted force constants give no imaginary phonon.", "The solution itself came to 0.53 W/(m K), as a mean over directions. That and the figures below may be far off, and count as no values. In our tests, crystals that were too anharmonic mostly came out at 0.4 to 0.9 times their measured conductivities, but CuI at 4 times. The force constants were fitted to the forces in 32 randomly displaced supercells, with Born charges found by perturbation theory with PBEsol+U, on the crystal as relaxed in that, with a U of 3.9 eV on Mn.", "By direction, the solution came to 0.41 W/(m K) in the plane of a and b, and 0.77 along c.", "The heat capacity is 1.58 MJ/(m³ K). In displacements as large as classical thermal motion's, the cubic forces are 28% of the harmonic ones. The strongest bonds set that figure, which says little of a loosely held atom. Over all the modes, most of which carry little heat, the phonons' widths are on average 12.6% of their frequencies, and would be 5.9% without four-phonon scattering. Four-phonon collisions make 35% of the scattering of those that carry the heat.", "Half of the heat is carried by phonons below 26 cm⁻¹, and nine tenths below 115, in a spectrum that reaches 314. Half is carried by free paths of over 7.1 nm, in modes that hold 0.81% of the heat capacity. Half is carried by phonons that are faster than 1.7 km/s, and half by those that live longer than 3.4 ps. These medians follow whichever modes still carry the heat, so more scattering can raise them.", "By frequency, in steps of 20 cm⁻¹ from zero, the shares of the heat are 30, 35, 12, 2, 7, 5, 3 and 1%, with 5% above 160. By branch, counted from the lowest at each wavevector, the first 6 carry 24, 24, 16, 1, 1 and 4%, and the other 60 together 30%.", "These are the 8 modes with the largest shares of the heat on this mesh of 294 wavevectors, each with its number of equivalent wavevectors, its frequency, speed and lifetime, and their joint share: branch 3 at q = (0, 0, 1/3), ×2, 25 cm⁻¹, 4.1 km/s, 12 ps, 5.2%; branch 1 at q = (1/7, 0, 0), ×4, 8 cm⁻¹, 1.4 km/s, 43 ps, 4.8%; branch 2 at q = (1/7, 0, 1/3), ×8, 17 cm⁻¹, 2.0 km/s, 10 ps, 4.0%; branch 3 at q = (1/7, 0, 0), ×4, 16 cm⁻¹, 2.5 km/s, 8.8 ps, 3.2%; branch 2 at q = (1/7, 1/7, 1/3), ×8, 23 cm⁻¹, 2.2 km/s, 6.9 ps, 2.8%; branch 1 at q = (1/7, 0, 1/3), ×8, 14 cm⁻¹, 1.7 km/s, 9.7 ps, 2.7%; branch 3 at q = (1/7, 0, 1/3), ×8, 26 cm⁻¹, 3.4 km/s, 2.4 ps, 2.7%; branch 1 at q = (0, 0, 1/3), ×2, 8 cm⁻¹, 1.3 km/s, 56 ps, 2.6%. The modes nearest Γ also stand for the longer waves that the mesh misses, so their shares, and those of the lowest frequencies, depend on the mesh. The four-phonon rates are sampled at random, so the lifetime and share of a mode that is scattered mostly that way can be far off.", "It would be 47% higher without four-phonon scattering, 1% higher with one isotope of each element, and the same by relaxation times. Tunnelling between modes gives 39% of it, or 0.20 W/(m K), which is left out of the shares of the heat above. Our own correction for the longest sound waves, which phono3py's mesh samples poorly, gives 9% of the conductivity. In grains of 100 nm, whose walls scatter every phonon, it is 0.48 W/(m K), or 91% as much. That includes 0.20 W/(m K) of tunnelling, which was calculated again with the walls' scattering added to the modes' widths. Of the heat in those grains, tunnelling aside, half is carried below 29 cm⁻¹ and nine tenths below 118, and the lowest three branches carry 58%. With tunnelling, the conductivity within such a grain is 0.37 W/(m K) along a, 0.37 along b and 0.70 along c. Tunnelling isn't calculated again for the mean values without four-phonon scattering and with one isotope of each element, but is held at 0.20 W/(m K).", "By the fitted force constants, the lowest optical mode at Γ is 36 cm⁻¹, moving the atoms mostly perpendicular to c, with 70% of its kinetic energy on Se (57% on Se2 and 13% on Se1), 15% on Na and 13% on Ge; and the lowest mode of the waves that double the cell, at the zone-boundary point q = (0, 0, 1), is 18 cm⁻¹, moving the atoms mostly perpendicular to c, with 68% of its kinetic energy on Se (37% on Se2 and 31% on Se1) and 24% on Ge. Under 40 cm⁻¹ the fit can be off by tens of cm⁻¹, and can hide a weak instability. A mode can be low because its atoms are heavy, so these shares needn't show which atom is held most loosely.", "At 600 K its phonons are strongly damped. Heat then also shifts their frequencies, which is left out, and can change the value by a third or more.", "A separate calculation of its harmonic spectrum, by frozen waves, found no imaginary mode at its own wavevectors."]}, "run_times": {"this_property": ["Drawing of randomly displaced supercells: 5 s on 4 vCPUs (Intel Xeon).", "r²SCAN+rVV10 single point, 34 runs (spin-polarised): from 53 s (132 atoms, 2 k-points) to 4.5 min (176 atoms, 2 k-points) on 16 vCPUs, summing to 80 min.", "r²SCAN+rVV10 single point, 2 runs (220 atoms, 2×2×2 k-mesh, spin-polarised): 4.0 to 5.9 min each on 32 vCPUs (Intel Xeon).", "PBEsol+U single point, 2 runs (44 atoms, spin-polarised): 17 s (18 k-points) and 20 s (32 k-points) on 16 vCPUs (AMD EPYC).", "PBEsol+U relaxation (44 atoms, 18 k-points, spin-polarised, 5 steps): 37 s on 16 vCPUs (AMD EPYC).", "PBEsol+U single point with band energies, 2 runs (44 atoms, 32 k-points, spin-polarised): 35 s (bands at 13 k-points) and 40 s (bands at 15 k-points) on 16 vCPUs (AMD EPYC).", "PBEsol+U DFPT permittivity and Born charges with their ground state (44 atoms, 16 k-points, further k-points of its own for the field's response, spin-polarised): 3.4 min on 16 vCPUs (AMD EPYC).", "phono3py and FourPhonon, phonon Boltzmann transport with three-phonon scattering and randomly sampled four-phonon processes, after a fit of force constants to given forces (22 atoms, 294 three-phonon q-points): 3.9 min on 16 vCPUs (AMD EPYC).", "Together these used 29 vCPU-hours."]}}